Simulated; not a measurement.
{"formula": "Ni5Ga2Ge", "space_group": "I4/mmm", "property": "plasma frequency and Fermi velocity", "method": {"name": "r²SCAN", "program": "The DFT code and BoltzTraP2 26.3.1", "known_error": "In our tests on 28 metals, its plasma frequencies missed the measured ones by 13% in the median and were mostly too high, most of all in the magnets Fe and FeSn, at 1.7 and 2.6 times the measured."}, "notes": ["BoltzTraP2 interpolated the bands from 212 irreducible k-points. The sums over the Fermi surface are at 300 K, without spin–orbit coupling. The plasma frequency is Drude's, unscreened. All electrons are taken to have one mean free path λ, which isn't calculated. Correlations that make electrons heavier are left out."], "values": {"plasma_frequency_eV": 3.91, "rms_fermi_velocity_1e5_m_per_s": 4.04, "resistivity_times_mean_free_path_1e-16_ohm_m2": 13.9, "lowest_plasma_frequency_eV": 3.83, "highest_plasma_frequency_eV": 4.09, "resistivity_times_mean_free_path_along_best_axis_1e-16_ohm_m2": 13.8, "resistivity_times_mean_free_path_along_worst_axis_1e-16_ohm_m2": 13.9}, "structure": {"cell": {"a": 3.662, "c": 13.734}, "sites": [["Ni", "2a", 0, 0, 0], ["Ni", "8g", 0, 0.5, 0.1251], ["Ga", "4e", 0, 0, 0.2448], ["Ge", "2b", 0, 0, 0.5]], "relaxed_in": "r²SCAN", "starting_structure": "a calculated one from the Alexandria database"}, "ground_state": {"method": "r²SCAN", "program": "dft", "energy_above_hull_meV_per_atom": 67, "magnetic_order": "none"}, "notes_on_the_results": {"notes": ["The plasma frequency is 3.83 eV in the ab plane and 4.09 along c, with a root mean square of 3.91. On their own k-mesh, these sums have 0.41 states per eV and atom at the Fermi level.", "The resistivity times λ is 13.8 × 10⁻¹⁶ Ω m² in the ab plane and 13.9 along c, with a harmonic mean of 13.9."]}, "run_times": {"this_property": ["r²SCAN single point with band energies, 2 runs (8 atoms, 512 k-points): 16 s (bands at 87 k-points) and 24 s (bands at 212 k-points) on 4 vCPUs (Intel Xeon).", "r²SCAN single point with band energies (8 atoms, 512 k-points, bands at 320 k-points): 13 s on 16 vCPUs (AMD EPYC).", "BoltzTraP2, band interpolation and Boltzmann transport, 2 runs (8 atoms, 7 bands): 5 s (87 irreducible k-points) and 6 s (212 irreducible k-points) on 4 vCPUs (AMD EPYC).", "Together these used 6.9 vCPU-minutes."]}}